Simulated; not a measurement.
{"property": "adsorption energy", "adsorbate": "Ti(OiPr)4", "adsorbate_name": "tetraisopropoxotitanium", "adsorbate_formula": "C12H28O4Ti", "surface": "bare bixbyite Y₂O₃(111)", "series": ["Adsorption of compounds of Ti on bare bixbyite Y₂O₃(111), changing the ligands", "Adsorption of Ti(OiPr)4 on bare oxides, changing the oxide", "Adsorption of Ti(OiPr)4 on bixbyite Y₂O₃(111), changing how the surface is ended"], "definition": "The energy of the slab with one adsorbate, less those of the relaxed clean slab and the free adsorbate, so that a negative one means binding. It has no zero-point, thermal or spin–orbit term.", "method": "Plane-wave PAW DFT, with a dipole correction and Gaussian smearing of 0.01 eV, extrapolated to none. r²SCAN+rVV10 relaxed the slabs at a cutoff of 570 eV with the Γ point. rev-vdW-DF2, RPBE-D3, HSE06-D3 and ωB97M-V are self-consistent single points on those structures, at 510 eV (570 for ωB97M-V). D3 is the dftd3 library's, with zero damping for RPBE and Becke–Johnson damping for HSE06. The free adsorbate is in a box, at Γ, relaxed from a conformer that the learned potential OrbMol chose. The DFT code's cutoffs are the middle of a smooth edge, and its single points have its search for lower electronic states. The slab's runs have no spin, and that with the adsorbate was tested for a magnetic state.", "slab": "The slab was cut from the bulk crystal, with 3 trilayers, of which the lowest is held. Its back is bare and relaxed. Its cell has 72 O and 48 Y, and one adsorbate on one side, which is 0.52 per nm².", "search": "The learned potential PET-MAD with D3 and another learned potential proposed poses from 240 starts and 48 further moves. DFT took a few steps in 10 trials, and went on to relax 4. The search was for the whole molecule, and didn't look for its reactions, whose products may lie much lower. Starts were put in contact, so a barrier may lie between the gas and a structure here.", "known_errors": "Against 25 measured energies of small molecules on bare MgO, TiO₂ and ZnO, r²SCAN+rVV10 passed our check. It missed them by 0.12 eV on average (20% of their mean), always binding too strongly, and changes between like cases by 0.08 eV (23%). The other methods' errors in the energies were 9% in rev-vdW-DF2, 17% in RPBE-D3, 24% in HSE06-D3 and 19% in ωB97M-V. None of those adsorbates had Ti, so this case counts as unchecked. In 76 adsorptions of molecules on silicon and, less often, its oxide and nitride, mostly weak ones, the mean differences from our values corrected to CCSD(T) were 8% (0.05 eV) for r²SCAN+rVV10, 10% for rev-vdW-DF2, 12% for ωB97M-V, 15% for RPBE-D3 and 17% for HSE06-D3. In 70 random cases, two searches that were at least as thorough as this one differed by over 0.05 eV in five (by up to 1.2 eV, or about 50%), and in a sixth only one of them found a minimum with the molecule whole. So a lower structure is missed in a few per cent or more. In 25 cases, 1.3 to 2 times the area moved the energy by 0.02 eV on average (1%), and 0.19 at most. In 27 cases on nine crystalline faces, a slab half as thick again moved it by 0.01 eV on average (1%) and 0.08 at most, but on rutile TiO₂(110) the thickness moved it by up to 0.3 eV (12%).", "adsorption_energy_eV": {"r²SCAN+rVV10": -3.75, "rev-vdW-DF2": -3.2, "RPBE-D3": -3.02, "HSE06-D3": -4.03, "ωB97M-V": -3.91}, "agreement": "The 5 functionals agree on the sign. They span 1.01 eV, or 27% of r²SCAN+rVV10's value.", "log10_of_the_desorption_rate_per_s": {"about": "Only an estimate, which takes the binding energy for the barrier. Its prefactor of 1e16 per second is assumed, and could be off by two or three powers of ten. Each 0.1 eV of error in the energy is about another, and r²SCAN+rVV10 mostly binds too strongly, so the true rate is probably higher, and may lie outside the range. A reaction may come first.", "150 °C": {"r²SCAN+rVV10": -29, "range_over_the_functionals": [-32, -20]}, "300 °C": {"r²SCAN+rVV10": -17, "range_over_the_functionals": [-19, -11]}}, "in_r²SCAN+rVV10": {"geometry": {"about": "A bond here is a distance within 0.4 Å of the sum of two covalent radii, or 0.3 Å with H.", "binding": "Its Ti is bonded to 1 O of the surface; 3 of its O are each bonded to 1 Y of the surface.", "bonds_to_the_surface": {"adsorbate Ti (which had bonds to 4 O) to surface O (which had bonds to 3 Y)": {"ang": [1.92], "bond_index_ICOBI": [0.68]}, "adsorbate O (which had bonds to 1 C and 1 Ti) to surface Y (which had bonds to 5 O)": {"ang": [2.38, 2.39], "bond_index_ICOBI": [0.32, 0.32]}, "adsorbate O (which had bonds to 1 C and 1 Ti) to surface Y (which had bonds to 6 O)": {"ang": [2.64], "bond_index_ICOBI": [0.17]}}, "height_of_its_lowest_O_over_the_outermost_O_ang": 1.16, "its_most_changed_bonds_free_and_adsorbed_ang": {"Ti–O": [[1.806, 1.96], [1.814, 1.95], [1.801, 1.833], [1.796, 1.827]], "C–O": [[1.413, 1.424], [1.41, 1.42], [1.412, 1.403], [1.413, 1.421]]}, "largest_move_in_the_slab_but_for_H_ang": {"Y": 0.15}, "shortest_distance_to_its_periodic_images_ang": 6.4}, "parts_of_the_energy_eV": {"straining_the_slab": 0.37, "straining_the_adsorbate": 1.16, "between_its_periodic_images_without_the_slab": 0.0, "joining_the_two_in_those_shapes": -5.28}, "rVV10's_term_within_the_whole_eV": -0.98, "bader_charges_e": {"net_on_the_adsorbate's_atoms": -0.25, "at_its_closest_bonds_before_and_after": {"adsorbate Ti (which had bonds to 4 O)": [2.27, 2.3], "surface O (which had bonds to 3 Y)": [-1.46, -1.36], "surface Y (which had bonds to 5 O)": [2.19, 2.23], "adsorbate O (which had bonds to 1 C and 1 Ti)": [-1.17, -1.24]}}, "dipole_of_the_free_adsorbate_debye": 1.78, "shift_of_the_vacuum_level_on_adsorption_eV": -0.57, "other_relaxed_structures": [{"binding": "Its Ti is bonded to 1 O of the surface; 2 of its O are each bonded to 1 Y of the surface.", "closest_bonds": ["adsorbate Ti (which had bonds to 4 O) to surface O (which had bonds to 3 Y), 1.91 Å", "adsorbate O (which had bonds to 1 C and 1 Ti) to surface Y (which had bonds to 5 O), 2.32 Å"], "energy_from_the_same_zero_eV": -3.72}, {"binding": "Its Ti is bonded to 1 O of the surface; 2 of its O are each bonded to 1 Y of the surface; 1 of its C is bonded to 1 Y of the surface.", "closest_bonds": ["adsorbate Ti (which had bonds to 4 O) to surface O (which had bonds to 3 Y), 1.82 Å", "adsorbate O (which had bonds to 1 C and 1 Ti) to surface Y (which had bonds to 5 O), 2.39 Å"], "energy_from_the_same_zero_eV": -3.14}], "structure": {"about": "In Å, from the slab's nearest atom, with z along the outward normal.", "cell_ang": [[14.966, 0.0, 0.0], [-7.483, 12.961, 0.0], [0.0, 0.0, 32.0]], "adsorbate": ["Ti 0.07 -0.25 1.90", "C -3.07 0.28 3.80", "C -2.46 1.27 2.82", "C -1.77 2.44 3.50", "O -1.54 0.61 1.96", "H -3.59 -0.50 3.25", "H -2.29 -0.17 4.42", "H -3.79 0.78 4.45", "H -3.26 1.65 2.18", "H -0.97 2.08 4.15", "H -1.34 3.10 2.74", "H -2.48 3.01 4.11", "C 1.51 -2.02 5.15", "C 0.44 -0.94 5.03", "C 0.75 0.25 5.93", "O 0.31 -0.52 3.70", "H 1.28 -2.86 4.50", "H 2.49 -1.62 4.87", "H 1.57 -2.38 6.18", "H -0.52 -1.37 5.35", "H -0.03 1.01 5.85", "H 0.81 -0.07 6.98", "H 1.71 0.70 5.66", "C 2.45 2.24 3.23", "C 2.79 0.85 2.72", "C 4.21 0.78 2.19", "O 1.88 0.47 1.70", "H 3.16 2.57 3.99", "H 2.46 2.95 2.40", "H 1.45 2.25 3.67", "H 2.68 0.13 3.54", "H 4.39 1.60 1.49", "H 4.40 -0.19 1.71", "H 4.94 0.89 3.00", "C -0.04 -4.36 2.43", "C -0.81 -3.05 2.39", "C -2.26 -3.24 1.97", "O -0.18 -2.14 1.50", "H -0.46 -5.04 3.18", "H 1.01 -4.18 2.68", "H -0.08 -4.87 1.47", "H -0.81 -2.61 3.40", "H -2.80 -3.92 2.63", "H -2.77 -2.27 1.96", "H -2.29 -3.66 0.95"], "nearest_atoms_of_the_slab": ["O 0.00 0.00 0.00", "Y 1.96 0.93 -0.64", "Y 0.06 -2.12 -0.88", "O 5.82 3.19 0.02", "O -0.11 -6.94 -0.13", "Y -2.10 0.70 -0.62", "O -0.06 -4.30 -1.11", "Y 6.00 1.03 -0.54", "O -3.46 -4.29 -1.34", "O 1.76 3.11 -0.17", "O -3.83 -0.23 0.35", "Y -4.02 -2.21 -0.57", "Y -1.84 -5.77 -0.73", "O -1.74 2.81 0.01", "O 3.94 1.61 -1.33", "Y 3.82 3.87 -0.51", "Y 1.60 -5.83 -0.94", "O -5.52 2.92 0.34", "O -2.02 -1.55 -1.42", "O 2.22 -1.40 -1.06", "Y -3.70 3.70 -0.58", "O 5.53 -0.98 -1.46", "O 7.58 -0.18 0.35", "Y 4.09 -2.59 -0.92", "Y -5.58 0.84 -0.43", "O -5.78 -3.43 0.02", "Y -0.15 4.21 -0.51", "O -3.66 -6.90 -0.11"]}}, "orbital_levels_from_the_vacuum_eV": {"about": "A thin slab's edges differ from a thick crystal's, and may be those of either face. An empty level within 1.2 eV of the vacuum is left out.", "r²SCAN+rVV10": {"clean_slab_over_the_whole_zone": {"highest_filled": -5.7, "lowest_empty": -2.19}, "free_adsorbate": {"highest_filled": -6.15, "lowest_empty": -1.46}, "with_the_adsorbate_on_the_mesh": {"highest_filled": -5.14, "lowest_empty": -1.87, "shares_of_those_on_the_adsorbate": [0.0, 0.92]}}, "HSE06": {"clean_slab_over_the_whole_zone": {"highest_filled": -6.37, "lowest_empty": -1.99}, "free_adsorbate": {"highest_filled": -6.95}, "with_the_adsorbate_on_the_mesh": {"highest_filled": -5.83, "lowest_empty": -1.4, "shares_of_those_on_the_adsorbate": [0.0, 0.05]}}}, "runs_below": "They are those on the slab with its adsorbate, and any that ran out of memory. The references' had like inputs, and are left out with their warnings. The first steps were stopped after six on purpose, which the DFT code can call a failure.", "run_times": ["relaxations with a learned potential, and not DFT (165 atoms): 50 s on one shared H100.", "search for poses with the learned potential PET-MAD-S 1.6.0 and D3 (165 atoms): 2,268 s on 16 vCPUs (Intel Xeon).", "r²SCAN+rVV10 first steps from several poses in the DFT code, 3 runs (165 atoms): 412 to 919 s each on 8 vCPUs (AMD EPYC).", "r²SCAN+rVV10 relaxation, 4 runs (165 atoms): 138 to 705 s each on 8 vCPUs (AMD EPYC, Intel Xeon).", "r²SCAN+rVV10 single point, 3 runs (165 atoms): 244 to 289 s each on 16 vCPUs (AMD EPYC).", "rev-vdW-DF2 and RPBE single points (165 atoms): 122 s on 8 vCPUs (Intel Xeon).", "HSE06 single point (165 atoms): 1,099 s on 8 vCPUs (AMD EPYC).", "run in the DFT code that needed more memory: 351 s on 8 vCPUs (AMD EPYC).", "ωB97M-V single point (165 atoms): 1,674 s on 16 vCPUs (AMD EPYC)."]}